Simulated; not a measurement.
{"formula": "MgTiO3", "space_group": "R-3", "property": "the optical frequencies, with the atoms that move in each", "method": {"name": "lattice dynamics at Γ, starting from the crystal as relaxed in revPBE", "program": "our DFT code", "run_in": "revPBE", "as_run": ["Our DFT code calculated the vibrations at Γ by perturbation theory in revPBE, for the relaxed crystal."], "in_general": "The harmonic frequencies at the zone centre of the primitive cell are calculated in the ground state's own method and magnetic order, for a metal or an insulator. They leave out the longitudinal shift, anharmonicity and the rest of the zone, so they can't show that a crystal is stable. Against 15 or more crystals' measurements, r²SCAN's and HSE06's highest frequency was typically 2 or 3% off, more if soft. Our DFT code gives the force constants, or VASP the forces on displaced atoms, from which our own scripts take them. The scripts impose the crystal's symmetry and the acoustic sum rule, and find the modes."}, "notes": ["Our DFT code calculated the vibrations at Γ by perturbation theory in revPBE, for the relaxed crystal."], "structure": {"cell": {"a": 5.129, "c": 14.16}, "sites": [["Mg", "6c", 0, 0, 0.1452], ["Ti", "6c", 0, 0, 0.3568], ["O", "18f", 0.0156, 0.3718, 0.9203]], "relaxed_in": "revPBE", "starting_structure": "a measured one from the Crystallography Open Database"}, "values": {"lowest_optical_vibration_at_Γ_in_cm⁻¹": 206, "highest_vibration_at_Γ_without_the_longitudinal_shift_in_cm⁻¹": 680}, "notes_on_the_results": {"notes": ["Optical vibrations at Γ in cm⁻¹, each with the element that has the largest share of its kinetic energy: 206 (71% Ti), 237 (×2, 49% O), 261 (×2, 75% O), 278 (71% Mg), 280 (51% O), 293 (×2, 59% Mg), 295 (×2, 54% O), 322 (×2, 70% Mg), 373 (99% O), 380 (58% O), 413 (×2, 94% O), 453 (99% O), 455 (×2, 63% O), 464 (59% O), 515 (×2, 85% O), 609 (×2, 83% O), 677 (92% O), 680 (98% O). In a polar crystal these are the transverse frequencies.", "Each element's frequency in cm⁻¹, if one of its atoms moved in every primitive cell, all in step, with the other atoms held, as a root mean square over sites and directions: Mg 291, Ti 334 and O 439. The root mean square of all the frequencies at Γ, with the three acoustic ones as zero, is 394 cm⁻¹."]}, "run_times": {"this_calculation": ["Our DFT code, revPBE DFPT Γ-point phonons with their ground state (10 atoms, 98 k-points): 39 s on 16 vCPUs (Intel Xeon)."]}}